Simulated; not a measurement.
{"formula": "BaAl4S7", "space_group": "Pmn2_1", "property": "band gap under pressure", "method": {"name": "r²SCAN, from cells of slightly less and more volume with the shape and atoms relaxed, at 0 K", "program": "dft", "known_error": "In our tests of r²SCAN on nine mostly stiff crystals without moments, the gap's dE/d ln V was on average 1.0 eV from the measured one and its dE/dP 7 meV per GPa, though a soft crystal's error per GPa can be many times that."}, "notes": ["The remaining notes are on the crystal's structure and ground state.", "The gap in r²SCAN is typically 20 to 30% too narrow, by our tests."], "values": {"gap_slope_with_pressure_meV_per_GPa": -102, "gap_slope_with_log_volume_eV": 3.6, "least_direct_gap_slope_with_log_volume_eV": 2.64, "hydrostatic_bulk_modulus_GPa": 35.2}, "structure": {"cell": {"a": 14.909, "b": 6.253, "c": 5.925}, "sites": [["Ba", "2a", 0, 0.1561, 0], ["Al", "4b", 0.1194, 0.6708, 0.4007], ["Al", "4b", 0.2479, 0.1848, 0.4175], ["S", "2a", 0, 0.8556, 0.515], ["S", "4b", 0.1168, 0.3282, 0.5056], ["S", "4b", 0.1193, 0.694, 0.0231], ["S", "4b", 0.2511, 0.1672, 0.0284]], "relaxed_in": "r²SCAN", "starting_structure": "a measured one from the Crystallography Open Database"}, "ground_state": {"method": "r²SCAN", "program": "dft", "energy_above_hull_meV_per_atom": 0, "band_gap_eV": 3.59, "magnetic_order": "none"}, "notes_on_the_results": {"notes": ["With 2% less and more volume (steps of 0.02 in ln V), and the shape and atoms relaxed, the pressure changes by +0.75 and −0.66 GPa, which is a bulk modulus of 35.2 GPa. Each 1% of volume changes a by 0.39%, b by 0.30% and c by 0.31%.", "The r²SCAN gap changes by −70 meV when squeezed and by +74 meV when stretched, so dE/d ln V is 3.60 eV and dE/dP is −102.3 meV per GPa.", "The least direct gap changes by −51 meV when squeezed and by +55 meV when stretched, so its dE/d ln V is 2.64 eV and its dE/dP is −75.2 meV per GPa."]}, "run_times": {"this_property": ["r²SCAN relaxation in a fixed cell, 8 runs (24 atoms, 80 k-points): from 26 s (3 steps) to 1.7 min (6 steps) on 16 vCPUs, summing to 6.3 min.", "r²SCAN single point with band energies, 3 runs (24 atoms, 18 k-points): from 13 s (bands at 45 k-points) to 19 s (bands at 27 k-points) on 16 vCPUs, summing to 45 s.", "Together these used 1.9 vCPU-hours."]}}